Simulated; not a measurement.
{"formula": "RaLa2Fe2O7", "space_group": "I4/mmm", "property": "relaxed structure and formation energy", "method": {"name": "r²SCAN+U (U = 2.5 eV on Fe)", "program": "dft", "known_error": "On oxides and halides with a U in our tests, it missed measured formation enthalpies by 0.03 eV per atom and volumes by 1% on average."}, "notes": ["DFT took every step of the relaxation. No distortion of lower symmetry was looked for, except any that an order of spins or orbitals brings, so the crystal may be unstable against one.", "The values with spin–orbit coupling rest on a further run, with no atom moved and the spins started along c. All the others leave it out.", "The hull is built from a list of measured and predicted phases of these elements, in the same method. Most of those were relaxed by a learned potential and then loosely by DFT, which in a few left the potential's cell as it was.", "The energies of the metals with a U, and of O₂, F₂ and Cl₂, each have a shift that is fitted to measured formation enthalpies.", "A label such as O1 counts that element's sites, in the structure's order.", "The formation energy is relative to bcc Ra, double hcp La, Fe's fitted energy and O₂'s fitted energy.", "Our list of phases has no other structure of this formula, so none was compared.", "Nearly all the compounds of Ra from which the hull is built are copies of like elements' compounds, so a missing competing phase is likelier than usual.", "Radium has no stable isotope, so this crystal is radioactive.", "Its gap is called direct or indirect in the zone of the magnetic cell, which is twice as large as the crystal's primitive cell and folds its bands.", "In our tests on oxides, the gap in r²SCAN with a U missed measured ones by 0.5 eV on average, and was about as often too wide as too narrow.", "r²SCAN+U can choose the wrong magnetic order, or give one to a crystal that really has none."], "values": {"formation_energy_eV_per_atom": -2.839, "energy_above_hull_meV_per_atom": 0, "band_gap_eV": 2.76, "gap_is_direct": false, "least_direct_gap_eV": 2.8, "density_g_per_cm3": 7.35, "volume_Å3_per_atom": 13.69, "magnetic_order": "antiferromagnetic", "kind_of_order_is_decided_in_this_method": true, "net_moment_μB_per_formula_unit": 0.0, "formation_energy_with_spin_orbit_eV_per_atom": -2.839, "band_gap_with_spin_orbit_eV": 2.74, "dimensions_of_bonding": 3, "is_polar": false, "nearest_neighbours_Å": {"Fe–O": 2.0, "La–O": 2.33, "Ra–O": 2.81}, "neighbours": {"Ra": "12 O (4 at 2.81 and 8 at 2.99 Å) [RaO₁₂ cuboctahedron]", "La": "9 O (1 at 2.33, 4 at 2.53 and 4 at 2.85 Å)", "Fe": "6 O (4 at 2.00, 1 at 2.02 and 1 at 2.25 Å) [FeO₆ octahedron, uneven bonds, angles 84 to 96°]", "O1": "2 Fe at 2.02 Å (180° apart) and 4 Ra at 2.81 Å", "O2": "1 Fe at 2.25 Å and 5 La (1 at 2.33 and 4 at 2.85 Å)", "O3": "2 Fe at 2.00 Å (168° apart), 2 La at 2.53 Å and 2 Ra at 2.99 Å"}, "shortest_distances_of_other_pairs_Å": {"La–Fe": 3.32, "Ra–Fe": 3.46, "Ra–La": 3.79, "La–La": 3.97, "Ra–Ra": 3.98, "Fe–Fe": 3.98}, "lowest_mixture_of_other_formulas": [{"formula": "LaFeO3", "space_group": "Pnma", "share_of_atoms": 0.556, "formation_energy_eV_per_atom": -2.848, "structure_is_from": "the Materials Project"}, {"formula": "Ra6La2Fe4O15", "space_group": "Cc", "share_of_atoms": 0.375, "formation_energy_eV_per_atom": -2.637, "structure_is_by_analogy": true}, {"formula": "La2O3", "space_group": "P-3m1", "share_of_atoms": 0.069, "formation_energy_eV_per_atom": -3.771, "structure_is_from": "the Materials Project"}], "energy_above_that_mixture_meV_per_atom": -6}, "structure": {"cell": {"a": 3.977, "c": 20.769}, "sites": [["Ra", "2a", 0, 0, 0], ["La", "4e", 0, 0, 0.1825], ["Fe", "4e", 0, 0, 0.4026], ["O", "2b", 0, 0, 0.5], ["O", "4e", 0, 0, 0.2945], ["O", "8g", 0, 0.5, 0.1073]], "relaxed_in": "r²SCAN+U (U = 2.5 eV on Fe)", "before_relaxation": {"source": "a guess, made by putting other elements into another crystal's structure, with its cell estimated from like compounds, by learned potentials and a fit to DFT's volumes", "space_group": "I4/mmm", "cell": {"a": 3.968, "c": 20.697}, "sites": [["Ra", "2a", 0, 0, 0], ["La", "4e", 0, 0, 0.1818], ["Fe", "4e", 0, 0, 0.4037], ["O", "2b", 0, 0, 0.5], ["O", "4e", 0, 0, 0.2946], ["O", "8g", 0, 0.5, 0.1052]]}}, "notes_on_the_results": {"notes": ["Through its 12 O, Ra shares faces with 4 Ra, 2 La and 8 Fe, and corners with 4 Ra and 8 La. Through its 9 O, La shares faces with 1 Ra, 4 La and 4 Fe, edges with 4 La, and corners with 4 Ra, 4 La and 1 Fe. Through its 6 O, Fe shares faces with 4 Ra and 4 La, and corners with 1 La and 5 Fe (Fe–O–Fe 168 to 180°).", "The relaxed crystal is itself among the listed phases, one built by analogy with a form of BaLa₂Fe₂O₇.", "Occupations of the d shells' natural orbitals, out of 1 for each spin, with U = 2.5 eV on Fe: Fe, majority 1.00 × 3, 0.99, 0.98 and minority 0.28, 0.26, 0.11 × 2, 0.10."]}, "run_times": {"relaxation_and_ground_state": ["r²SCAN+U single point, 11 runs: from 19 s (12 atoms, 100 k-points, light settings) to 1.9 min (12 atoms, 392 k-points, spin-polarised) on 4 vCPUs (Intel Xeon), summing to 9.8 min.", "r²SCAN+U single point, 5 runs (24 atoms, spin-polarised): from 16 s (100 k-points, light settings) to 65 s (128 k-points) on 16 vCPUs, summing to 3.0 min.", "r²SCAN+U relaxation, 2 runs (spin-polarised, 8 steps): 25 s (12 atoms, 100 k-points) and 45 s (24 atoms, 32 k-points) on 16 vCPUs (AMD EPYC).", "r²SCAN+U single point with band energies, 4 runs (24 atoms, spin-polarised): from 21 s (128 k-points, bands at 40 k-points) to 93 s (128 k-points, bands at 57 k-points) on 16 vCPUs, summing to 3.0 min.", "r²SCAN+U+SOC single point with band energies (24 atoms, 24 k-points, bands at 13 k-points): 72 s on 16 vCPUs (AMD EPYC).", "Together these used 2.9 vCPU-hours."]}}